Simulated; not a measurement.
{"formula": "NiP2TeO8", "space_group": "P2_1/m", "property": "magnetic ground state among collinear orders", "method": {"name": "r²SCAN+U (U = 2.4 eV on Ni)", "program": "dft", "known_error": "On oxides and halides with a U in our tests, it told rightly whether a magnet has a net moment or is an antiferromagnet in 158 of 184, missed measured ordered moments by 0.3 μB on average, and gave an order to 10 of 11 that really have none. Its competing phases and elements may have used any of our builds. Put on one zero, their energies agreed within 0.13 meV per atom in nine of ten, but about one magnetic run in fifty ended in another state."}, "notes": ["The moments are spins alone, and a site's is that within a sphere whose radius is about 0.4 of its atom's shortest bond.", "The values with spin–orbit coupling rest on a further run, with no atom moved and the spins started along c. All the others leave it out.", "In our tests on oxides of divalent Mn or Ni, the gap in r²SCAN with a U was mostly too narrow, by up to 1.8 eV."], "caution": "Some of these results are doubtful; see the notes after them.", "structure": {"cell": {"a": 4.78, "b": 6.36, "c": 9.7, "beta": 99.82}, "sites": [["Ni", "2e", 0.155, 0.25, 0.2175], ["P", "2e", 0.7419, 0.25, 0.4068], ["P", "2e", 0.8329, 0.25, 0.8921], ["Te", "2e", 0.2864, 0.25, 0.6808], ["O", "2e", 0.1446, 0.25, 0.8519], ["O", "2e", 0.4232, 0.25, 0.3981], ["O", "2e", 0.8715, 0.25, 0.5628], ["O", "2e", 0.8782, 0.25, 0.0478], ["O", "4f", 0.1449, 0.5661, 0.6731], ["O", "4f", 0.3308, 0.5575, 0.1779]], "relaxed_in": "r²SCAN+U (U = 2.4 eV on Ni)", "starting_structure": "a calculated one from the Materials Project"}, "values": {"magnetic_order": "antiferromagnetic", "kind_of_order_is_decided_in_this_method": true, "net_moment_μB_per_formula_unit": 0.0, "site_moments_μB": {"Ni": [1.71, -1.71]}, "with_spin_orbit": {"sizes_of_spin_moments_μB": {"Ni": 1.71}}, "without_it_on_the_same_k_points": {"sizes_of_spin_moments_μB": {"Ni": 1.71}}, "list_of_orders": [{"order": "the ground state's order (spins opposed in none of the Ni–Ni pairs at 4.78 Å, half at 5.29 Å and half at 6.70 Å)", "energy_meV_per_magnetic_atom": -3.0}, {"order": "spins opposed in all of the Ni–Ni pairs at 4.78 Å, half at 5.29 Å and half at 6.70 Å", "energy_meV_per_magnetic_atom": -2.7}, {"order": "spins opposed in none of the Ni–Ni pairs at 4.78 Å, all at 5.29 Å and all at 6.70 Å", "energy_meV_per_magnetic_atom": -0.8}, {"order": "spins opposed in none of the Ni–Ni pairs at 4.78 Å, all at 5.29 Å and none at 6.70 Å", "energy_meV_per_magnetic_atom": -0.7}, {"order": "parallel spins", "energy_meV_per_magnetic_atom": 0}]}, "ground_state": {"method": "r²SCAN+U", "program": "dft", "energy_above_hull_meV_per_atom": 48}, "notes_on_the_results": {"notes": ["By their coarse meshes of k-points, the list's energies can be several meV off.", "The crystal's relaxation moved far from the starting structure.", "Spins are parallel out to 4.78 Å, and opposed in half of the Ni–Ni pairs at 5.29 Å and in all at 6.36 Å. The spins form (010) layers 3.2 Å apart, two up and two down.", "This is the lowest state found from 11 collinear starts. The list's distances and energies, per Ni, are from rougher runs with fewer k-points, on the structure relaxed from parallel spins. With the full k-points, and relaxed only where that promised a gain, this state lies 3.0 meV per Ni below parallel spins. Relaxing this order promised next to no gain, so its structure is the one to which the parallel start relaxed. The list leaves out further states, from −0.7 up."]}}